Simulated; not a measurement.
{"title": "The residual resistivity of amorphous Ni48Al12N40", "composition, at.%": {"Ni": 47.9, "Al": 12.1, "N": 40.0}, "series": ["The residual resistivity of amorphous Ni–Al–N with Ni:Al about 4:1", "The residual resistivity of amorphous Ni–Al–N with about 40 at.% N"], "method": "The Kubo–Greenwood formula, summed by our own script on the levels and velocities of plane-wave PAW DFT in VASP 6.6.1, in PBEsol, r²SCAN and LDA, all on structures that PBEsol relaxed at 520 eV on 2×2×2 k-points. Each method has one self-consistent run on each cell, on 8 other inequivalent k-points, at 400 eV, with a Gaussian smearing of 0.1 eV and the PBE PAW datasets N, Al and Ni. The moments are collinear and began parallel, but were free to turn over, and no other magnetic order was tried. Each spin's resistivity is fitted alone, and the two are combined in parallel, as if no spin flipped. PBEsol comes first, since r²SCAN tends to overestimate metals' moments. Since weak moments are easily lost, each run's charge first settled without spin, and moments of 0.4 μB on each Ni then had 20 steps of plain mixing, before Pulay's. The atoms' relaxation lacked that care, and may have had smaller moments or none. A periodic cell conducts perfectly by itself, so each one's conductivity, as a mean over directions, was summed with an added scattering rate η of 0.1 to 0.5 eV (a Lorentzian's half width), and fitted to 1/(ρ + aη) + cη. The result is the cells' mean ρ, and the extrapolation is our own. The atoms are at rest, so it leaves out phonons, as well as grain boundaries, surfaces, spin–orbit coupling and localisation beyond the cell.", "structures found by": "Three glasses of 140 atoms in a cube were quenched on the learned potential PET-MAD-XS, which has no spin, with every mass set to 40 u. Each random packing was held at 4200 K for 4 ps, cooled to 1260 K at a fixed volume, in 20 ps, and then further at zero pressure. The learned potential PET-MAD relaxed its atoms, and PBEsol then relaxed those and its volume. That is a far faster quench than any real one, and a deposited film may be less dense, differently ordered, partly crystalline or of several phases.", "our tests": "We haven't tested the size of the glass's cell, or the speed of its quench.", "lab check": "This method missed its lab check on glasses. r²SCAN (or PBEsol, for one with moments) was off by a factor of 1.5 on average, where our limit for passing is 1.35, against the measured resistivities of 14 amorphous alloys of transition metals with Si, Al or N. It was too low for 12 of them, and sevenfold too low for the richest in Si. It also put two of Ti with Si in the wrong order, among three pairs that differ only in composition. All were of two elements, only one had N, and none had Cu, Ru, Rh, Ir, B, C, O or two transition metals.", "doubts": ["Its moments began parallel, and its electrons' spins never flip. Unaligned moments or spin–orbit coupling could raise the value. r²SCAN tends to overestimate metals' moments.", "Some of these results are doubtful; see the notes after them."], "results": {"PBEsol": {"the residual resistivity, in µΩ·cm": 318, "the same from each cell alone, µΩ·cm": [324, 316, 313], "the same from η of 0.2 to 0.6 eV, µΩ·cm": 314, "the same for each spin alone, along the starting moments and against them, as a mean over the cells with spin, µΩ·cm": [640, 630], "states at the Fermi level, per eV and atom": 0.55, "mean and largest size of an atom's moment, μB": [0.0, 0.08], "each cell's net moment and the sum of its atoms' moments' sizes, μB": [[0.0, 0.0], [0.0, 0.0]]}, "r²SCAN": {"the residual resistivity, in µΩ·cm": 359, "the same from each cell alone, µΩ·cm": [355, 373, 349], "the same from η of 0.2 to 0.6 eV, µΩ·cm": 352, "the same for each spin alone, along the starting moments and against them, as a mean over the cells with spin, µΩ·cm": [760, 680], "states at the Fermi level, per eV and atom": 0.46, "mean and largest size of an atom's moment, μB": [0.05, 0.81], "each cell's net moment and the sum of its atoms' moments' sizes, μB": [[4.6, 5.7], [5.7, 7.6], [6.8, 8.6]]}, "LDA": {"the residual resistivity, in µΩ·cm": 317, "the same from each cell alone, µΩ·cm": [323, 316, 312], "the same from η of 0.2 to 0.6 eV, µΩ·cm": 314, "the same for each spin alone, along the starting moments and against them, as a mean over the cells with spin, µΩ·cm": [630, 630], "states at the Fermi level, per eV and atom": 0.55, "mean and largest size of an atom's moment, μB": [0.0, 0.0], "each cell's net moment and the sum of its atoms' moments' sizes, μB": [[0.0, 0.0], [0.0, 0.0], [0.0, 0.0]]}}, "the methods' range, as % of their mean": 13, "each element's rough share of the states at the Fermi level within the atoms' spheres, in PBEsol, %": {"Ni": 86, "Al": 1, "N": 13}, "the relaxed cells, in PBEsol": {"density, g/cm³": 5.48, "shortest and typical distance from an atom of the first element to the nearest of the second, Å": {"Al–Al": [2.54, 3.0], "Al–N": [1.8, 1.85], "Al–Ni": [2.29, 2.47], "N–N": [1.11, 2.76], "N–Ni": [1.71, 1.83], "Ni–Ni": [2.3, 2.41]}}, "the first cell": {"vectors, Å": [[11.746, 0.0, 0.0], [0.0, 11.746, 0.0], [0.0, 0.0, 11.746]], "atoms, Å": [["N", 7.78, 5.04, 8.57], ["N", 4.71, 5.1, 7.8], ["N", 9.29, 9.59, 3.06], ["N", 8.81, 3.89, 5.43], ["N", 0.95, 10.65, 10.37], ["N", 4.28, 2.35, 10.43], ["N", 9.46, 6.27, 11.64], ["N", 1.87, 4.07, 4.41], ["N", 9.67, 6.97, 6.67], ["N", 1.68, 8.79, 4.76], ["N", 9.28, 10.98, 7.56], ["N", 3.21, 3.9, 1.56], ["N", 10.86, 5.18, 9.02], ["N", 3.27, 0.57, 5.25], ["N", 10.15, 10.86, 0.74], ["N", 8.07, 8.09, 8.94], ["N", 10.6, 6.48, 4.19], ["N", 1.23, 8.31, 8.89], ["N", 10.98, 1.53, 9.67], ["N", 5.34, 11.45, 10.52], ["N", 6.8, 7.27, 6.45], ["N", 1.62, 5.96, 6.96], ["N", 5.38, 1.62, 2.95], ["N", 9.0, 3.44, 1.9], ["N", 1.83, 11.32, 10.24], ["N", 8.28, 0.11, 10.53], ["N", 2.1, 3.42, 5.28], ["N", 1.85, 2.39, 8.63], ["N", 5.6, 6.63, 10.03], ["N", 1.36, 8.96, 1.0], ["N", 1.23, 7.61, 9.78], ["N", 0.8, 10.94, 6.52], ["N", 10.99, 2.12, 6.04], ["N", 0.39, 8.4, 0.78], ["N", 3.75, 7.44, 6.64], ["N", 5.69, 10.01, 6.11], ["N", 5.4, 1.63, 7.33], ["N", 1.92, 6.45, 2.26], ["N", 11.08, 11.47, 4.22], ["N", 11.58, 4.88, 9.85], ["N", 0.61, 1.71, 1.65], ["N", 3.18, 10.51, 7.85], ["N", 3.39, 11.33, 0.86], ["N", 2.53, 4.99, 10.68], ["N", 0.89, 6.53, 2.85], ["N", 1.9, 5.15, 7.72], ["N", 11.19, 1.24, 10.77], ["N", 11.58, 4.38, 1.22], ["N", 5.21, 8.89, 8.61], ["N", 4.89, 7.47, 3.53], ["N", 6.48, 4.38, 0.67], ["N", 9.05, 3.55, 10.79], ["N", 3.65, 10.17, 3.33], ["N", 2.12, 1.57, 7.92], ["N", 11.26, 2.83, 6.86], ["N", 5.37, 4.54, 5.19], ["Al", 8.06, 6.41, 3.58], ["Al", 4.15, 9.17, 6.98], ["Al", 7.36, 1.78, 7.64], ["Al", 5.09, 6.17, 6.32], ["Al", 9.14, 9.31, 0.71], ["Al", 4.65, 10.66, 8.98], ["Al", 8.16, 6.67, 7.71], ["Al", 11.01, 8.22, 6.39], ["Al", 9.86, 4.5, 0.51], ["Al", 5.96, 4.98, 9.15], ["Al", 2.48, 11.64, 3.73], ["Al", 6.73, 10.79, 1.69], ["Al", 4.8, 1.51, 5.53], ["Al", 9.9, 1.14, 4.48], ["Al", 2.44, 11.7, 6.73], ["Al", 6.45, 8.33, 9.87], ["Al", 4.5, 7.88, 0.39], ["Ni", 0.8, 4.72, 11.33], ["Ni", 6.31, 7.67, 4.66], ["Ni", 8.07, 11.51, 8.74], ["Ni", 7.0, 10.62, 10.96], ["Ni", 8.71, 7.69, 10.67], ["Ni", 8.42, 6.94, 1.26], ["Ni", 0.28, 7.7, 4.3], ["Ni", 10.57, 10.77, 2.5], ["Ni", 5.5, 3.5, 6.68], ["Ni", 0.42, 0.66, 3.07], ["Ni", 10.73, 7.41, 0.51], ["Ni", 3.18, 3.37, 11.46], ["Ni", 5.23, 2.47, 8.96], ["Ni", 7.28, 4.52, 2.27], ["Ni", 8.44, 8.1, 5.62], ["Ni", 3.62, 6.97, 2.39], ["Ni", 6.74, 9.06, 7.29], ["Ni", 11.03, 5.55, 2.68], ["Ni", 2.59, 5.48, 0.86], ["Ni", 9.13, 1.72, 10.41], ["Ni", 0.64, 10.29, 4.74], ["Ni", 10.85, 10.58, 6.96], ["Ni", 6.51, 6.03, 11.65], ["Ni", 6.11, 7.04, 2.14], ["Ni", 2.95, 9.54, 1.61], ["Ni", 4.08, 2.42, 1.95], ["Ni", 8.21, 3.97, 7.11], ["Ni", 8.43, 11.64, 6.14], ["Ni", 1.88, 7.5, 6.05], ["Ni", 5.65, 3.34, 11.17], ["Ni", 5.18, 9.27, 2.68], ["Ni", 4.56, 0.02, 2.31], ["Ni", 9.24, 3.95, 3.66], ["Ni", 5.56, 3.11, 3.97], ["Ni", 6.4, 1.42, 1.45], ["Ni", 4.81, 10.3, 0.2], ["Ni", 7.66, 3.33, 9.5], ["Ni", 8.54, 1.8, 2.62], ["Ni", 10.87, 2.77, 2.14], ["Ni", 11.19, 0.61, 0.71], ["Ni", 7.97, 2.26, 5.27], ["Ni", 8.77, 5.35, 10.15], ["Ni", 4.88, 4.76, 1.48], ["Ni", 6.79, 8.64, 0.49], ["Ni", 9.57, 5.59, 5.41], ["Ni", 1.21, 9.51, 7.62], ["Ni", 9.88, 9.9, 4.78], ["Ni", 8.6, 0.2, 0.68], ["Ni", 2.23, 0.86, 1.44], ["Ni", 8.38, 11.22, 3.3], ["Ni", 4.64, 10.82, 4.84], ["Ni", 6.03, 11.61, 6.89], ["Ni", 9.09, 9.27, 7.96], ["Ni", 6.55, 0.73, 3.99], ["Ni", 7.21, 4.64, 4.9], ["Ni", 6.73, 1.13, 10.46], ["Ni", 3.4, 8.54, 4.27], ["Ni", 5.24, 5.64, 3.8], ["Ni", 4.12, 5.88, 10.86], ["Ni", 7.84, 2.97, 0.38], ["Ni", 1.45, 3.34, 1.56], ["Ni", 7.67, 8.81, 2.82], ["Ni", 4.34, 0.95, 11.6], ["Ni", 3.2, 4.8, 8.96], ["Ni", 9.87, 7.87, 3.25], ["Ni", 4.48, 7.07, 8.51], ["Ni", 6.98, 10.06, 4.87]]}, "notes_on_the_results": {"doubts": ["Above about 300 µΩ·cm, localisation and the functionals' too small gaps matter, so the true value may be far higher.", "Up to 20 of a cell's light atoms ended within 1.6 Å of another, and so are bonded to each other.", "Over a quarter of a cell's N has paired, some as closely as in N₂, so it is partly a metal with trapped molecules.", "Its elements have begun to part, on the scale of the whole cell, so the value may depend on the cell's size.", "A relaxation stopped early, with forces of up to 0.33 eV/Å and pressures of up to 0.3 GPa."]}, "run_times": ["melting and quenching, on the learned potential PET-MAD-XS, 3 runs (140 atoms): 1,208 to 1,255 s each on 4 vCPUs (AMD EPYC).", "relaxations with the learned potential PET-MAD, and not DFT, 3 runs (140 atoms): 30 to 58 s each on 4 vCPUs (AMD EPYC).", "PBEsol test for moments, in VASP, 3 runs (140 atoms): 655 to 1,073 s each on 32 vCPUs (AMD EPYC).", "PBEsol relaxation, in VASP, 12 runs (140 atoms): 1,708 to 4,090 s each on 32 vCPUs (AMD EPYC, Intel Xeon).", "r²SCAN single point with optical matrix elements, in VASP, 3 runs (140 atoms): 3,546 to 5,181 s each on 32 vCPUs (AMD EPYC).", "PBEsol single point with optical matrix elements, in VASP, 3 runs (140 atoms): 2,436 to 3,723 s each on 32 vCPUs (AMD EPYC).", "LDA single point with optical matrix elements, in VASP, 3 runs (140 atoms): 1,938 to 2,751 s each on 32 vCPUs (AMD EPYC)."]}